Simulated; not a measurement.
{"material": "amorphous Zr₀.₉Si₀.₁O₁.₂₂N₀.₅₂ on 4H-SiC", "family": "amorphous insulators on GaN and silicon carbide", "design": {"channel": "4H-SiC", "host": "Zr", "guest": "Si", "share": 0.1, "nitrogen": 0.3}, "what": "one cell of amorphous Zr₀.₉Si₀.₁O₁.₂₂N₀.₅₂", "formula": "Zr34N20O46Si4", "method": "Quenched from the melt with the learned potential PET-MAD, which also gave the vibrations, and relaxed with its cell in r²SCAN (our DFT code). The gap with vibrations is from one snapshot, so its difference from the gap at rest is noisy. A gap is at Γ. It passes over one filled level for every 20 anions, and up to as many empty ones that are spread over fewer than ten atoms. The optical permittivity is from r²SCAN in VASP.", "check_against_measurements": {"summary": "Barriers for holes were compared with 18 photoemission values from three groups, mostly of simple oxides on GaN. A change of insulator within one group's values was 0.63 eV off, against 1.03 eV for predicting no change, but among the metal oxides alone it was hardly better than predicting no change. Barriers for electrons failed the same check (1.6 eV off, no better than no change), and oxynitrides, the interface's own dipole and the other properties are unchecked.", "properties": {"barrier for holes": {"bar": "missed, with an error in a change of 0.63 eV, where 0.5 was allowed and predicting no change gives 1.03", "least_change_taken_as_resolved": "0.65 eV"}}, "failed": {"barrier for electrons": "an error in a change of 1.63 eV, against a bar of 0.50 and 1.60 for predicting no change"}}, "known_limit": "Against 12 measured cases on GaN and SiC, ten of this method's conduction edges were within about 0.8 eV, as often high as low. MgO's was about 3 eV too low, and that of an oxide of Al and Ti 1.5 eV too high. So a change in the barrier for electrons between insulators was no better than predicting none.", "caveats": ["By our own rule, a cell is partly crystallised if its cations' strongest Bragg peak is over half a perfect crystal's. Glassy ones have 0.15 to 0.4 of it, and some lie between.", "The hybrid's gaps of these glasses can miss those of real films by about 2 eV either way. Silica's is 9.9 eV against a measured 8.9 (Afanas'ev and Stesmans, 2000), and MgO's barriers on GaN are 2.3 eV for holes and 0.1 for electrons, against a measured 1.2 and 2.8 (Supardan and colleagues, 2019)."], "quench_ps": 14.1, "partly_crystallised": false, "density_g_cm3": 5.101, "optical_permittivity_zz": 5.208, "gap_ev": {"r2scan": 3.369, "hse06": 4.21, "dielectric_dependent_pbe0": 4.493, "dielectric_dependent_pbe0_with_vibrations": 4.229}, "cations": {"Si": {"anions_around": 4.0, "median_bond_angstrom": 1.682}, "Zr": {"anions_around": 6.235, "median_bond_angstrom": 2.15}}, "largest_force_left_ev_angstrom": 0.047, "structure_from_learned_potential": {"lattice_angstrom": [[11.148, 0.0, 0.0], [0.0, 11.148, 0.0], [0.0, 0.0, 11.148]], "sites_fractional": [["Zr", 0.5133, 0.1433, 0.6762], ["O", 0.2594, 0.8398, 0.7465], ["O", 0.8333, 0.7845, 0.3382], ["Zr", 0.8277, 0.2925, 0.727], ["Zr", 0.9418, 0.6341, 0.4224], ["N", 0.1557, 0.8742, 0.0663], ["N", 0.7779, 0.9339, 0.7572], ["Zr", 0.7693, 0.314, 0.0221], ["N", 0.4967, 0.3437, 0.3108], ["O", 0.9475, 0.3235, 0.0732], ["O", 0.5567, 0.9934, 0.1615], ["O", 0.1725, 0.6157, 0.1426], ["O", 0.3023, 0.7048, 0.9333], ["N", 0.2008, 0.3502, 0.8783], ["Zr", 0.118, 0.1785, 0.8961], ["Si", 0.0115, 0.9239, 0.0529], ["Zr", 0.3495, 0.5806, 0.0716], ["O", 0.3918, 0.267, 0.6303], ["Zr", 0.1465, 0.7915, 0.8856], ["Zr", 0.6312, 0.4421, 0.3926], ["O", 0.1822, 0.1673, 0.6909], ["Zr", 0.145, 0.478, 0.7627], ["Zr", 0.8515, 0.0467, 0.8757], ["O", 0.3684, 0.6913, 0.2238], ["N", 0.4403, 0.4689, 0.9437], ["O", 0.9231, 0.8837, 0.165], ["O", 0.6997, 0.8042, 0.1472], ["Zr", 0.742, 0.0032, 0.1689], ["N", 0.7191, 0.9713, 0.9857], ["O", 0.9328, 0.5726, 0.2472], ["O", 0.3297, 0.4828, 0.4225], ["O", 0.7425, 0.1942, 0.868], ["Zr", 0.0206, 0.1838, 0.187], ["Zr", 0.9753, 0.9409, 0.3561], ["N", 0.9604, 0.1726, 0.7833], ["Zr", 0.8529, 0.7035, 0.1415], ["N", 0.7224, 0.7483, 0.5352], ["N", 0.7519, 0.4323, 0.8551], ["Zr", 0.5409, 0.1785, 0.237], ["Si", 0.2255, 0.5232, 0.5108], ["O", 0.7495, 0.3146, 0.3773], ["Si", 0.6954, 0.7416, 0.386], ["Zr", 0.2808, 0.0386, 0.0926], ["Zr", 0.0542, 0.4759, 0.1514], ["Zr", 0.6086, 0.5401, 0.9601], ["O", 0.4805, 0.7566, 0.6393], ["Zr", 0.4671, 0.8626, 0.4974], ["N", 0.5681, 0.8135, 0.3523], ["N", 0.2935, 0.844, 0.4498], ["Zr", 0.8872, 0.564, 0.8585], ["Zr", 0.2139, 0.782, 0.2344], ["Zr", 0.5079, 0.8134, 0.1749], ["Zr", 0.0262, 0.0892, 0.624], ["N", 0.2182, 0.2144, 0.4548], ["O", 0.962, 0.5741, 0.0276], ["O", 0.0636, 0.7761, 0.3309], ["O", 0.6808, 0.1964, 0.6203], ["N", 0.8849, 0.0922, 0.2869], ["N", 0.1786, 0.3988, 0.5956], ["O", 0.9559, 0.8348, 0.9467], ["O", 0.1087, 0.5474, 0.4242], ["O", 0.1799, 0.1947, 0.0815], ["N", 0.9849, 0.0694, 0.0186], ["O", 0.23, 0.6247, 0.6153], ["N", 0.9276, 0.2316, 0.5521], ["O", 0.6435, 0.0829, 0.3522], ["O", 0.7667, 0.6552, 0.9875], ["Zr", 0.7821, 0.1529, 0.4469], ["N", 0.575, 0.7041, 0.8412], ["O", 0.6099, 0.4965, 0.5621], ["Zr", 0.2691, 0.04, 0.3969], ["O", 0.8962, 0.4819, 0.4953], ["O", 0.1263, 0.0301, 0.2617], ["O", 0.2971, 0.4069, 0.1349], ["O", 0.4287, 0.1637, 0.0649], ["O", 0.3403, 0.9208, 0.2263], ["O", 0.4392, 0.9115, 0.9904], ["O", 0.6787, 0.4429, 0.0968], ["O", 0.4875, 0.2078, 0.8486], ["O", 0.4337, 0.0404, 0.5284], ["O", 0.973, 0.43, 0.754], ["O", 0.2416, 0.0545, 0.9113], ["Zr", 0.7233, 0.8062, 0.8863], ["Zr", 0.1707, 0.8126, 0.5866], ["O", 0.6985, 0.6034, 0.3318], ["N", 0.8078, 0.6882, 0.7513], ["O", 0.3499, 0.1487, 0.2697], ["N", 0.0723, 0.3372, 0.2821], ["Zr", 0.0273, 0.3599, 0.4608], ["O", 0.5214, 0.6531, 0.0779], ["Zr", 0.5563, 0.0651, 0.9637], ["Zr", 0.8611, 0.8313, 0.6398], ["Zr", 0.6354, 0.6451, 0.6602], ["Si", 0.2515, 0.2589, 0.5953], ["N", 0.6777, 0.178, 0.1076], ["O", 0.516, 0.9836, 0.7803], ["O", 0.0063, 0.7374, 0.5568], ["O", 0.8796, 0.986, 0.512], ["Zr", 0.3651, 0.3112, 0.9605], ["O", 0.1109, 0.9788, 0.4911], ["O", 0.0768, 0.6381, 0.8248], ["Zr", 0.3133, 0.3345, 0.3089], ["Zr", 0.4315, 0.8194, 0.8245], ["O", 0.0378, 0.9141, 0.7093]]}, "structure_after_r2scan": {"lattice_angstrom": [[11.1, -0.16, -0.198], [-0.16, 10.846, -0.099], [-0.198, -0.099, 11.445]], "sites_fractional": [["Zr", 0.5581, 0.1433, 0.6816], ["O", 0.2687, 0.8361, 0.7356], ["O", 0.8323, 0.7761, 0.3559], ["Zr", 0.8104, 0.3045, 0.7459], ["Zr", 0.0429, 0.6189, 0.4326], ["N", 0.1443, 0.8992, 0.0339], ["N", 0.8114, 0.9318, 0.7692], ["Zr", 0.7846, 0.3573, 0.0516], ["N", 0.4871, 0.3703, 0.2594], ["O", 0.965, 0.2957, 0.0565], ["O", 0.5325, 0.9999, 0.1373], ["O", 0.1423, 0.6285, 0.1013], ["O", 0.2981, 0.7123, 0.9229], ["N", 0.1785, 0.3784, 0.8756], ["Zr", 0.0872, 0.226, 0.9303], ["Si", 0.99, 0.8886, 0.0483], ["Zr", 0.3251, 0.5876, 0.058], ["O", 0.4102, 0.2106, 0.6009], ["Zr", 0.1405, 0.805, 0.8639], ["Zr", 0.5932, 0.4452, 0.3972], ["O", 0.1685, 0.1895, 0.6572], ["Zr", 0.119, 0.4718, 0.7331], ["Zr", 0.8262, 0.061, 0.8917], ["O", 0.3366, 0.6979, 0.2095], ["N", 0.4333, 0.465, 0.9656], ["O", 0.962, 0.8067, 0.1655], ["O", 0.6941, 0.8104, 0.1756], ["Zr", 0.7336, 0.9987, 0.1631], ["N", 0.6877, 0.9582, 0.9753], ["O", 0.9589, 0.5753, 0.2774], ["O", 0.4015, 0.4845, 0.4368], ["O", 0.6944, 0.173, 0.8295], ["Zr", 0.9981, 0.1492, 0.1967], ["Zr", 0.9664, 0.9203, 0.3787], ["N", 0.9473, 0.1807, 0.8017], ["Zr", 0.8121, 0.6575, 0.1816], ["N", 0.7006, 0.7577, 0.549], ["N", 0.7468, 0.4267, 0.8895], ["Zr", 0.5522, 0.1961, 0.2219], ["Si", 0.2784, 0.5157, 0.5001], ["O", 0.6817, 0.29, 0.3774], ["Si", 0.6959, 0.7366, 0.4018], ["Zr", 0.2909, 0.0504, 0.0775], ["Zr", 0.0561, 0.4591, 0.164], ["Zr", 0.5944, 0.5558, 0.9757], ["O", 0.4734, 0.7469, 0.6435], ["Zr", 0.5124, 0.873, 0.5204], ["N", 0.5587, 0.7965, 0.3638], ["N", 0.337, 0.9254, 0.4893], ["Zr", 0.8955, 0.5807, 0.8804], ["Zr", 0.1773, 0.7898, 0.1944], ["Zr", 0.4919, 0.8193, 0.1972], ["Zr", 0.01, 0.0883, 0.6425], ["N", 0.229, 0.2328, 0.4371], ["O", 0.9205, 0.5232, 0.059], ["O", 0.1192, 0.7821, 0.3602], ["O", 0.6979, 0.2428, 0.6143], ["N", 0.8703, 0.0577, 0.3021], ["N", 0.2497, 0.413, 0.6081], ["O", 0.9536, 0.7987, 0.9322], ["O", 0.1815, 0.4892, 0.3831], ["O", 0.156, 0.1712, 0.1052], ["N", 0.9204, 0.0261, 0.055], ["O", 0.2254, 0.6484, 0.5425], ["N", 0.9269, 0.2157, 0.5387], ["O", 0.6445, 0.0658, 0.3147], ["O", 0.7685, 0.6732, 0.9994], ["Zr", 0.756, 0.1315, 0.4552], ["N", 0.571, 0.6922, 0.8444], ["O", 0.6136, 0.4848, 0.5727], ["Zr", 0.2574, 0.0457, 0.3759], ["O", 0.0125, 0.4841, 0.5463], ["O", 0.1031, 0.0084, 0.2725], ["O", 0.2425, 0.4237, 0.1465], ["O", 0.4277, 0.1917, 0.0515], ["O", 0.3178, 0.925, 0.2178], ["O", 0.3981, 0.9494, 0.9556], ["O", 0.6997, 0.4963, 0.1288], ["O", 0.4742, 0.2127, 0.8287], ["O", 0.6121, 0.0325, 0.5427], ["O", 0.9445, 0.4381, 0.7653], ["O", 0.2365, 0.1331, 0.9112], ["Zr", 0.7264, 0.8034, 0.8828], ["Zr", 0.1911, 0.8424, 0.5734], ["O", 0.6956, 0.5955, 0.3413], ["N", 0.8008, 0.6721, 0.7526], ["O", 0.3576, 0.1565, 0.2604], ["N", 0.0141, 0.3191, 0.2846], ["Zr", 0.0525, 0.321, 0.4581], ["O", 0.5039, 0.6736, 0.0797], ["Zr", 0.5466, 0.0761, 0.9522], ["Zr", 0.8644, 0.8152, 0.6449], ["Zr", 0.6248, 0.6366, 0.6658], ["Si", 0.2745, 0.2576, 0.5815], ["N", 0.6872, 0.1945, 0.0935], ["O", 0.5264, 0.9767, 0.7701], ["O", 0.0067, 0.7576, 0.5426], ["O", 0.8736, 0.9745, 0.5298], ["Zr", 0.3572, 0.3002, 0.9187], ["O", 0.1075, 0.9947, 0.4984], ["O", 0.0755, 0.6335, 0.8122], ["Zr", 0.3154, 0.346, 0.2932], ["Zr", 0.4301, 0.8179, 0.821], ["O", 0.0585, 0.9056, 0.7164]]}, "run_times": ["r²SCAN and HSE06 on the channel's crystal in our DFT code (8 atoms): 8 s on 16 vCPUs (Intel Xeon).", "melt, quench and vibrations of the glass with PET-MAD, 6 runs (104 atoms): 946 to 2,155 s each on 4 vCPUs (AMD EPYC, Intel Xeon).", "r²SCAN relaxation of the glass in our DFT code, 6 runs (104 atoms): 159 to 1,494 s each on 16 vCPUs (AMD EPYC, Intel Xeon).", "levels of the glass in our DFT code, once with HSE06 and twice with dielectric-dependent PBE0, 6 runs (104 atoms): 212 to 431 s each on 16 vCPUs (AMD EPYC).", "melt and quench of the insulator on the channel with PET-MAD, 10 runs (277 atoms): 911 to 1,389 s each on 16 vCPUs (AMD EPYC, Intel Xeon).", "r²SCAN relaxation of the stack in our DFT code, 10 runs (373 atoms): 162 to 456 s each on 16 vCPUs (AMD EPYC, Intel Xeon)."]}